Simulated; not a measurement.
{"formula": "In3GaAs4", "space_group": "P-43m", "property": "effective masses", "method": {"name": "r²SCAN+rVV10 without spin–orbit coupling or phonons, as the bare bands' conductivity masses, averaged over each edge's carriers at 300 K", "program": "The DFT code and BoltzTraP2 26.3.1"}, "notes": ["The distance to the next band is the least at one k-point, among the states within 0.1 eV of the edge.", "A density-of-states mass gives the effective density of states at 300 K, and can lie under the conductivity mass where a band isn't parabolic.", "Spin–orbit coupling on its heavy atoms can change the masses markedly.", "Spin–orbit coupling splits a degenerate valence top, and in our tests on nine cubic crystals made the holes' density-of-states mass 1.8 times lighter."], "caution": "Some of these results are doubtful; see the notes after them.", "structure": {"cell": {"a": 5.973}, "sites": [["In", "3c", 0, 0.5, 0.5], ["Ga", "1a", 0, 0, 0], ["As", "4e", 0.2395, 0.2395, 0.2395]], "relaxed_in": "r²SCAN+rVV10", "starting_structure": "an ordered model of a disordered alloy, made by putting other elements into a structure from the Materials Project or the Crystallography Open Database and relaxing it with the learned potential PET-OMat"}, "values": {"electron_mass_mₑ": 0.027, "electron_density_of_states_mass_mₑ": 0.022, "effective_density_of_conduction_states_at_300_K_per_cm3": 8.3e+16, "conduction_bottom_at": "Γ", "distance_to_the_next_conduction_band_eV": 1.44, "hole_mass_mₑ": 0.45, "hole_density_of_states_mass_mₑ": 1.5, "effective_density_of_valence_states_at_300_K_per_cm3": 4.6e+19, "valence_top_at": "Γ", "distance_to_the_next_valence_band_eV": 0.0}, "measured": ["Measured on In3GaAs4 (alloy, F-43m): electron mass 0.039 m_e (30 nm, 4.2 K, far-infrared cyclotron resonance).", "Measured on In3GaAs4 (alloy, F-43m): electron mass 0.038 m_e (30 nm, 1.8 K, far-infrared cyclotron resonance)."], "ground_state": {"method": "r²SCAN+rVV10", "program": "dft", "energy_above_hull_meV_per_atom": 15, "magnetic_order": "none"}, "notes_on_the_results": {"notes": ["Three bands meet at the valence top.", "The gap of these bands, 0.26 eV, is well under HSE06's with spin–orbit coupling, 0.46, so a light band's mass is probably too light.", "The remaining notes are on the crystal's structure and ground state.", "In r²SCAN+rVV10, a gap as narrow as this crystal's is often half the real one, or less."], "on_the_method": {"known_error": "These bands' gap is far from HSE06's, which our tests don't cover, and a light band's mass can then be off by a factor of two or more."}}, "run_times": {"this_property": ["r²SCAN+rVV10 single point with band energies, 3 runs (8 atoms, 108 k-points): from 8 s (bands at 1 k-point) to 16 s (bands at 81 k-points) on 4 vCPUs (AMD EPYC), summing to 35 s.", "r²SCAN+rVV10 single point with band energies, 4 runs (8 atoms, 108 k-points): from 10 s (bands at 134 k-points) to 15 s (bands at 320 k-points) on 16 vCPUs (AMD EPYC), summing to 50 s.", "BoltzTraP2, band interpolation and Boltzmann transport (8 atoms, 4 bands, 448 irreducible k-points): 8 s on 4 vCPUs (Intel Xeon).", "Together these used 16 vCPU-minutes."]}}